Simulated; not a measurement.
{"formula": "Y4SnBiN", "space_group": "Cmcm", "property": "electric field gradients and quadrupole couplings", "method": {"name": "r²SCAN+rVV10", "program": "dft", "known_error": "In our tests on 74 crystals, none a known magnet or with a U, 83 quadrupole couplings lay typically 10% from the measured ones, but small ones can be far off, and in four salts with nearly degenerate d orbitals Fe's Mössbauer splittings were mostly 1.6 to 3 times too large."}, "notes": ["The gradients are for atoms at rest. Vzz is the tensor's principal value of largest size. A coupling is the size of eQVzz/h, for the isotope's tabulated quadrupole moment Q (Stone, IAEA, INDC(NDS)-0833, 2021, and for Bi arXiv:2503.19488). A site's number counts its element's sites in the structure's order. The gradients are calculated with harder PAW data than usual, which can change the gradients at elements other than Bi by about a tenth.", "Spin–orbit coupling is left out, which can move the gradients at and beside Sn and Bi. In our tests it moved some heavy elements' by next to nothing, and Bi's in Bi₂Se₃ by over half.", "The gradients are those of the magnetic state, whose order, uneven filling of the orbitals or slight distortion can give a site a gradient or an asymmetry that the structure's symmetry forbids. Where it makes a site's atoms differ, the largest is given. An NQR line leaves out the hyperfine field of that order, which would split it."], "caution": "Some of these results are doubtful; see the notes after them.", "structure": {"cell": {"a": 6.58, "b": 16.181, "c": 6.585}, "sites": [["Y", "4c", 0, 0.0852, 0.25], ["Y", "4c", 0, 0.4106, 0.25], ["Y", "8d", 0.25, 0.25, 0], ["Sn", "4c", 0, 0.8915, 0.25], ["Bi", "4c", 0, 0.6061, 0.25], ["N", "4c", 0, 0.2511, 0.25]], "relaxed_in": "r²SCAN+rVV10", "starting_structure": "a calculated one from the Alexandria database"}, "values": {"sites": {"Y1": {"Vzz_1e21_V_per_m2": -6.28, "asymmetry": 0.69}, "Y2": {"Vzz_1e21_V_per_m2": -5.5, "asymmetry": 0.83}, "Y3": {"Vzz_1e21_V_per_m2": -20.0, "asymmetry": 0.35}, "Sn": {"Vzz_1e21_V_per_m2": -4.2, "asymmetry": 0.06}, "Bi": {"Vzz_1e21_V_per_m2": -8.46, "asymmetry": 0.13, "Vzz_axis": "along b (towards a neighbouring Y)", "isotope": "209Bi", "quadrupole_coupling_size_MHz": 86.3, "highest_NQR_line_MHz": 14.4}, "N": {"Vzz_1e21_V_per_m2": 3.93, "asymmetry": 0.0, "isotope": "14N", "quadrupole_coupling_size_MHz": 1.94, "highest_NQR_line_MHz": 1.46}}}, "ground_state": {"method": "r²SCAN+rVV10", "program": "dft", "energy_above_hull_meV_per_atom": 80, "magnetic_order": "ferromagnetic"}, "notes_on_the_results": {"notes": ["By Löwdin's projections, Bi's p orbital along the axis of Vzz holds 1.31 electrons, and the two across it 1.29 each on average. These counts move charge from anions to cations, so they compare only between sites with like neighbours, and to about 0.03 electron. In our tests an imbalance of under 0.2 electron followed the gradient poorly.", "At Y1, Y2, Y3, Sn and N, a coarser mesh of k-points may change the gradient by up to a quarter, or by 0.04 × 10²¹ V/m² where it is small.", "Where the asymmetry is near 1, Vzz's sign and axis say little.", "The remaining notes are on the crystal's structure and ground state.", "DFT often gives a metal weak moments that the real one lacks, so this one's may not be real."]}, "run_times": {"this_property": ["r²SCAN+rVV10 single point with electric field gradients, 2 runs (14 atoms, spin-polarised, 800 eV cutoff): 2.4 min (270 k-points) and 5.5 min (560 k-points) on 16 vCPUs.", "r²SCAN+rVV10 single point (14 atoms, 270 k-points, spin-polarised): 56 s on 16 vCPUs (AMD EPYC).", "Together these used 2.4 vCPU-hours."]}}